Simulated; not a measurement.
{"formula": "Ca2WMoO6", "space_group": "P2_1/c", "property": "magnetic ordering temperature, exchange couplings and magnons", "method": {"name": "r²SCAN+U (U = 3 eV on W and 2.7 eV on Mo) fit to collinear orders' energies, with a classical Monte Carlo", "program": "The DFT code and UppASD 6.0.2", "known_error": "On oxides and fluorides with a U it was mostly too low, and came within a quarter of the measured ordering temperature for 7 of 9 in our first test but only 1 of 11 in a second, where it gave 0.1 to 2 times the measured one, and it was far too high for a ferromagnetic iodide."}, "notes": ["These values belong to the calculated collinear order, which may well not be the real one, and another order would have others.", "The couplings are from the energies of collinear orders, with the relaxed crystal held. 25 runs were made, in cells of up to 40 atoms. The k-meshes have 24 to 36 points. The order's distortion, which is averaged out of the structure, is left out of these runs too. It lowers the calculated order, so the model can understate that order's stability and its ordering temperature.", "The model leaves out anisotropy, which can hold a collinear order against a small gain.", "The Curie–Weiss temperature is much rougher than an ordering temperature, and can have the wrong sign where couplings compete.", "A coupling's neighbours are the number of such pairs that an atom of its first site has, on average.", "With a U the couplings and magnons may still be too strong. Classical spins order too low, which can hide that in the temperature.", "The values leave out spin–orbit coupling.", "The remaining notes are on the crystal's structure and ground state.", "The gap in r²SCAN+U may be too narrow, but a U on Mo or W can also open a gap in a crystal that is really a metal.", "The magnetic orders were compared without spin–orbit coupling, which is strong on W, and can change which is lowest.", "r²SCAN+U can choose the wrong magnetic order, or give one to a crystal that really has none."], "caution": "Some of these results are doubtful; see the notes after them.", "values": {"neel_temperature_K": null, "mean_field_temperature_K": null, "curie_weiss_temperature_K": -93, "model_keeps_the_order": false, "magnon_bandwidth_meV": null, "mean_spins_with_what_they_induce_μB": {"W": 1.0, "Mo": 3.0}, "chief_couplings": [{"pair": "W–Mo", "distance_Å": 3.93, "neighbours": 2, "spins": "half opposed", "J_meV": -7.44}, {"pair": "W–Mo", "distance_Å": 3.93, "neighbours": 2, "spins": "half opposed", "J_meV": 4.25}, {"pair": "W–Mo", "distance_Å": 3.94, "neighbours": 2, "spins": "opposed", "J_meV": -6.85}, {"pair": "W–W", "distance_Å": 5.45, "neighbours": 2, "spins": "opposed", "J_meV": -1.04}, {"pair": "W–W", "distance_Å": 5.65, "neighbours": 2, "spins": "opposed", "J_meV": 0.85}, {"pair": "W–W", "distance_Å": 7.89, "neighbours": 2, "spins": "parallel", "J_meV": 1.09}, {"pair": "Mo–Mo", "distance_Å": 5.55, "neighbours": 4, "spins": "half opposed", "J_meV": -0.88}, {"pair": "Mo–Mo", "distance_Å": 5.58, "neighbours": 4, "spins": "half opposed", "J_meV": -1.07}, {"pair": "Mo–Mo", "distance_Å": 5.65, "neighbours": 2, "spins": "opposed", "J_meV": -3.7}, {"pair": "Mo–Mo", "distance_Å": 7.85, "neighbours": 2, "spins": "parallel", "J_meV": 0.73}]}, "structure": {"cell": {"a": 5.447, "b": 5.655, "c": 9.563, "beta": 124.41}, "sites": [["Ca", "4e", 0.2398, 0.0529, 0.7508], ["W", "2a", 0, 0, 0], ["Mo", "2d", 0.5, 0, 0.5], ["O", "4e", 0.1322, 0.2094, 0.44], ["O", "4e", 0.2418, 0.6903, 0.4555], ["O", "4e", 0.3421, 0.041, 0.2425]], "relaxed_in": "r²SCAN+U (U = 3 eV on W and 2.7 eV on Mo)", "starting_structure": "a calculated one from the Alexandria database"}, "ground_state": {"method": "r²SCAN+U", "program": "dft", "energy_above_hull_meV_per_atom": 20, "magnetic_order": "antiferromagnetic"}, "notes_on_the_results": {"notes": ["They are fitted to E = −Σ J e·e over pairs of unit vectors, so a positive J favours parallel spins. There are 16 couplings, out to 7.9 Å, which take in those of longer bonds. Of the couplings, 6 are too small to tell from none, and taken as none. The fit has no separate term for 5 bonds within that reach, the shortest at 6.74 Å, so their couplings are either missing or taken in by others. The fit misses the energies by 0.35 meV per spin, where those energies span 27 meV per spin. So large a misfit could hide weak couplings that matter, so the results are rough. One of the orders lies 3.3 meV per spin below the calculated order.", "All of one atom's couplings add up to: W +16.3, Mo +22.5 meV. In such a sum each counts as positive where it favours this order. In the model, parallel spins lie 23 meV per spin above this order, with the structure held.", "Cooled in UppASD, the model ends in a spiral or canted state, 6.7 meV per spin below this order. That gain is 40.9% of the cooled state's energy. In that state the W–Mo pairs at 3.93 Å that are opposed in this order have a mean cosine of 0.00, and the W–Mo pairs at 3.93 Å that are parallel in this order have a mean cosine of 0.00.", "In a classical Monte Carlo (UppASD) the cooled state orders at 78 K, against 128 K in mean field. Since that state isn't the collinear order that was calculated, neither of its temperatures is given as a value.", "With the same couplings, quantum spins that all had one S would have mean-field and Curie–Weiss temperatures (S + 1)/S times as large as these classical ones. But the model's moments differ in size, and if the real spins do too, no such factor holds.", "The remaining notes are on the crystal's structure and ground state.", "The lowest calculated mixture of competing phases rests on the fitted energy of Mo, with which that metal's compounds are usually off by 0.1 eV for each of its atoms, and seldom by over 0.3. Alloys and other metal-rich compounds of Mo are left out in r²SCAN+U, and one of them might lower the mixture.", "In its magnetic order, a distortion shifts atoms by up to 0.03 Å, which is averaged out in the structure that is given."]}, "run_times": {"this_property": ["r²SCAN+U single point, 23 runs (spin-polarised): from 11 s (20 atoms, 36 k-points) to 45 s (40 atoms, 24 k-points) on 16 vCPUs (AMD EPYC), summing to 9.9 min.", "r²SCAN+U single point, 2 runs (20 atoms, 36 k-points, spin-polarised): 32 to 38 s each on 4 vCPUs (AMD EPYC).", "UppASD, classical Heisenberg Monte Carlo temperature scan with the model's ground state (8 spins and 60 couplings per cell, supercells of some thousands of spins): 56 s on 16 vCPUs (AMD EPYC).", "Together these used 3.0 vCPU-hours."]}}